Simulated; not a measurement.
{"material": "amorphous SiO₂/largely crystalline HfO₂ with an oxide layer of 50% Al and 50% Ga", "family": "dipole layers between amorphous silica and largely crystalline hafnia", "design": {"dopant": "Ga", "codopant": "Al", "share": 50}, "added_cations_1e14_per_cm2": {"Al": 3.63, "Ga": 3.63}, "method": "Learned potentials made this structure. NEP89 quenched the two films, and PET-MAD relaxed them, and then, with every mass set to 25 u, melted the middle of the stack at 5000 K, held it at 3200 K for 4.5 ps, cooled it to 1400 K in 9 ps and then to 100 K, and relaxed it. r²SCAN at 500 eV (PAW, Γ point, dipole correction) then relaxed it for up to 12 steps, towards 0.12 eV/Å. Atoms tagged 0 stayed where the potentials put them, and those tagged 2 moved as one body. The undoped stacks' and crystalline oxides' values were calculated beforehand in the DFT code, with the same PAW files. A threshold shift is the vacuum step of a blank, which is the same stack with a layer of HfO₂, less this stack's.", "check_against_measurements": "This method missed its check: for six elements, differences between mean shifts were 0.32 V off, where 0.25 was allowed and predicting no change gives 0.44. That supports a large change's direction, and not its size. The other quantities are unchecked. Measured with Al alone, in other stacks: +40 mV for each 10¹⁴/cm² (Suarez-Segovia et al., IEEE Electron Device Letters), and +0.12 V for 0.56 nm of its oxide (Zheng et al., IEEE Transactions on Electron Devices, 2022). No measured shift was compared for Ga.", "limits": "There is no silicon channel, gate metal or fixed charge, and the layer was put at the interface by hand. The potentials have no explicit long-range electrostatics. PET-MAD's energies favour large dipoles more than r²SCAN's do, so it probably exaggerates differences between layers. The slab's free faces can set its gap. The melt's height is fixed by an assumed volume for each oxide, which the added thickness mostly repeats.", "note": "This is one small glass. Its step scatters from glass to glass by 0.6 to 1.2 V, depending on the layer, so only the mean of many is a prediction. A state's shares are as the DFT code divides it among the atoms, and another division would give other shares.", "zero_of_the_shifts": "The blank only adds HfO₂ to HfO₂, which should shift nothing, yet its vacuum step lies 0.26 ± 0.05 V from that of the stack with no layer, for an unknown cause. So the zero of these shifts is unsure by about that much, and those from the blank were mostly more negative than the measured ones.", "threshold_shift_of_all_cells_V": {"mean": 0.173, "standard_error": 0.076, "cells": 128, "mean_from_the_stack_with_no_layer": 0.437}, "r2SCAN": {"vacuum_step_hafnia_less_silica_eV": -1.362, "slab_gap_eV": 4.012, "highest_filled_state_shares": {"O": 0.94, "Si": 0.01, "Hf": 0.01, "Ga": 0.04, "Al": 0.0}, "lowest_empty_state_shares": {"O": 0.4, "Si": 0.0, "Hf": 0.6, "Ga": 0.0, "Al": 0.0}, "threshold_shift_V": -0.319, "largest_force_left_eV_per_angstrom": 0.103, "dopants": {"Al": {"effective_coordination_number": 4.38, "oxygen_bond_angstrom": 1.811, "share_of_its_oxygens_on_Si": 0.19, "share_of_its_oxygens_on_Hf": 0.75}, "Ga": {"effective_coordination_number": 3.95, "oxygen_bond_angstrom": 1.86, "share_of_its_oxygens_on_Si": 0.31, "share_of_its_oxygens_on_Hf": 0.56}}, "Si_O_Si_bridges": 43, "oxygens_on_one_Si": 10, "O_O_bonds": 0}, "structure_from_the_learned_potentials": {"cell_angstrom": [10.5, 10.5, 29.0], "elements": "O O Si O O Si O Si Si O O O Si O O O O O O O O O O Si O O O O O Si Si O Si Si O O O O Si O O O O Si Si O Si Si Si O O Si Si O Si O O O Si O O O Si O Si O O Si O O O Si O O Hf O O O Hf O Hf O O O O O O Hf O O Hf O O O O O Hf O Hf O Hf O Hf O Hf Hf O Hf Hf Hf O Hf O O Hf O O Hf O Hf O Hf O O O O O O O O Hf Hf O Hf O O O O Hf O Hf O O O Ga O O Ga O O Ga Ga O O O O Al Al Al Al O O O O", "tags": "10111001000001111011110001100110010111100010001010000010110100100001101012122121121112211211112112221122221222212121212211221221111211122221121211111111111111111111", "positions_angstrom": [[6.598, 7.076, 11.24], [4.267, 9.809, 9.018], [2.85, 1.246, 12.24], [9.192, 3.332, 14.031], [1.812, 2.472, 12.017], [1.011, 0.326, 6.971], [6.202, 9.382, 7.097], [7.872, 0.193, 12.371], [4.406, 6.244, 7.439], [1.91, 1.123, 5.869], [3.037, 5.492, 7.83], [6.726, 3.792, 5.41], [10.164, 8.204, 6.858], [1.249, 6.557, 10.054], [6.696, 10.432, 13.459], [9.248, 0.576, 13.067], [8.396, 3.89, 11.59], [7.624, 4.59, 7.828], [2.088, 8.953, 10.455], [4.839, 8.693, 12.502], [2.201, 0.12, 13.26], [3.006, 0.776, 10.676], [8.337, 10.475, 8.088], [10.288, 6.881, 9.399], [7.386, 8.302, 9.136], [1.8, 3.883, 9.629], [8.015, 9.358, 11.445], [5.408, 3.419, 7.691], [9.9, 5.67, 8.393], [2.391, 7.415, 10.772], [5.091, 7.309, 11.733], [10.489, 1.35, 7.676], [3.357, 1.663, 6.396], [1.605, 3.896, 11.281], [8.288, 2.269, 6.756], [0.268, 4.51, 12.002], [2.816, 4.817, 11.886], [6.978, 7.55, 14.398], [7.817, 7.986, 10.655], [9.252, 4.658, 5.906], [2.946, 2.609, 7.677], [0.332, 9.541, 6.245], [3.959, 7.096, 10.544], [2.288, 4.052, 8.005], [7.985, 3.82, 6.438], [8.599, 2.178, 9.392], [7.732, 2.772, 10.654], [4.647, 9.438, 7.477], [2.784, 10.142, 9.575], [0.233, 6.815, 6.223], [1.908, 10.267, 8.195], [6.268, 4.406, 8.681], [8.918, 1.454, 7.994], [4.84, 5.424, 6.074], [8.079, 6.422, 14.827], [10.433, 8.205, 8.472], [2.198, 7.216, 12.439], [6.456, 3.622, 10.058], [7.622, 9.087, 7.751], [9.194, 7.113, 10.563], [4.16, 0.255, 6.624], [5.475, 5.844, 8.648], [9.334, 4.409, 12.825], [4.175, 7.852, 7.23], [10.364, 5.351, 6.861], [8.543, 8.26, 6.698], [1.026, 4.237, 7.004], [3.088, 5.85, 13.073], [4.666, 6.256, 12.95], [4.233, 2.712, 5.48], [7.292, 1.464, 11.492], [5.255, 3.833, 6.095], [0.455, 4.248, 19.907], [6.739, 0.715, 23.53], [6.961, 2.291, 19.477], [6.742, 4.215, 23.54], [1.488, 0.713, 23.53], [0.392, 0.702, 19.946], [2.784, 9.456, 23.161], [4.312, 4.337, 16.58], [9.484, 7.488, 17.874], [9.509, 2.463, 21.771], [5.642, 0.642, 19.959], [6.128, 2.429, 15.037], [8.344, 5.742, 18.335], [9.181, 7.715, 23.583], [6.787, 5.962, 21.578], [6.878, 6.271, 19.528], [4.788, 10.385, 15.109], [6.784, 9.465, 21.573], [1.705, 6.022, 19.319], [2.871, 0.826, 19.449], [8.552, 2.779, 16.955], [0.333, 7.649, 19.837], [6.788, 2.472, 21.576], [3.595, 1.581, 16.542], [9.614, 4.113, 18.198], [1.536, 5.959, 21.578], [2.786, 2.459, 23.164], [6.74, 7.716, 23.532], [1.464, 9.469, 19.384], [8.475, 3.456, 19.616], [8.036, 9.462, 23.157], [4.256, 9.458, 21.771], [0.122, 0.713, 22.057], [8.036, 2.461, 23.161], [10.458, 9.39, 17.972], [8.036, 5.962, 23.163], [2.785, 5.957, 23.166], [0.121, 7.712, 22.057], [3.929, 7.709, 23.588], [4.393, 0.587, 18.225], [3.934, 4.208, 23.59], [8.984, 7.151, 16.015], [5.37, 7.71, 22.06], [5.6, 7.885, 19.972], [4.258, 5.96, 21.778], [2.648, 10.442, 15.596], [1.488, 7.709, 23.533], [0.125, 4.212, 22.061], [5.584, 9.484, 18.055], [4.306, 7.824, 18.154], [9.181, 0.71, 23.582], [9.508, 9.463, 21.765], [7.912, 8.118, 19.076], [3.929, 0.704, 23.584], [1.538, 2.469, 21.577], [5.516, 2.422, 17.948], [0.396, 2.44, 17.934], [5.807, 4.173, 19.904], [5.247, 8.517, 14.473], [5.375, 4.212, 22.065], [2.902, 4.1, 19.231], [1.6, 2.447, 19.515], [2.927, 8.624, 14.763], [4.261, 2.462, 21.777], [1.534, 9.46, 21.574], [9.184, 4.21, 23.584], [5.37, 0.71, 22.058], [0.294, 5.855, 17.882], [9.544, 0.757, 17.477], [1.492, 4.212, 23.539], [2.96, 9.602, 17.53], [9.509, 5.962, 21.774], [4.555, 4.377, 18.495], [0.747, 0.462, 15.781], [8.652, 0.033, 15.972], [7.882, 3.348, 15.296], [5.366, 6.062, 18.291], [4.669, 7.331, 16.079], [1.657, 8.774, 13.437], [9.853, 10.279, 14.591], [10.494, 8.697, 13.973], [2.837, 7.873, 19.572], [7.957, 0.535, 18.891], [8.912, 5.865, 13.479], [3.596, 5.897, 16.067], [5.513, 1.078, 13.981], [6.801, 9.528, 19.52], [4.91, 2.751, 16.264], [2.736, 5.57, 14.585], [7.395, 5.095, 15.496], [4.235, 1.678, 12.953], [2.845, 6.345, 17.607]]}, "structure_after_r2SCAN": {"cell_angstrom": [10.5, 10.5, 29.0], "elements": "O O Si O O Si O Si Si O O O Si O O O O O O O O O O Si O O O O O Si Si O Si Si O O O O Si O O O O Si Si O Si Si Si O O Si Si O Si O O O Si O O O Si O Si O O Si O O O Si O O Hf O O O Hf O Hf O O O O O O Hf O O Hf O O O O O Hf O Hf O Hf O Hf O Hf Hf O Hf Hf Hf O Hf O O Hf O O Hf O Hf O Hf O O O O O O O O Hf Hf O Hf O O O O Hf O Hf O O O Ga O O Ga O O Ga Ga O O O O Al Al Al Al O O O O", "tags": "10111001000001111011110001100110010111100010001010000010110100100001101012122121121112211211112112221122221222212121212211221221111211122221121211111111111111111111", "positions_angstrom": [[6.632, 7.035, 11.17], [4.267, 9.809, 9.018], [2.95, 1.374, 12.098], [9.372, 3.449, 14.027], [1.854, 2.555, 11.995], [1.011, 0.326, 6.971], [6.202, 9.382, 7.097], [7.928, 0.208, 12.245], [4.406, 6.244, 7.439], [1.91, 1.123, 5.869], [3.037, 5.492, 7.83], [6.726, 3.792, 5.41], [10.164, 8.204, 6.858], [1.282, 6.6, 9.987], [6.79, 10.436, 13.381], [9.301, 0.739, 12.835], [8.429, 3.804, 11.602], [7.624, 4.59, 7.828], [2.112, 9.035, 10.476], [4.915, 8.772, 12.282], [2.361, 0.237, 13.112], [3.009, 0.919, 10.534], [8.337, 10.475, 8.088], [10.288, 6.881, 9.399], [7.386, 8.302, 9.136], [1.792, 3.89, 9.589], [8.078, 9.347, 11.39], [5.408, 3.419, 7.691], [9.9, 5.67, 8.393], [2.416, 7.475, 10.682], [5.119, 7.34, 11.588], [10.489, 1.35, 7.676], [3.357, 1.663, 6.396], [1.64, 3.948, 11.217], [8.288, 2.269, 6.756], [0.299, 4.573, 11.874], [2.862, 4.873, 11.77], [7.092, 7.66, 14.082], [7.845, 7.962, 10.631], [9.252, 4.658, 5.906], [2.946, 2.609, 7.677], [0.332, 9.541, 6.245], [3.972, 7.147, 10.412], [2.288, 4.052, 8.005], [7.985, 3.82, 6.438], [8.599, 2.178, 9.392], [7.715, 2.761, 10.632], [4.647, 9.438, 7.477], [2.795, 10.193, 9.547], [0.233, 6.815, 6.223], [1.908, 10.267, 8.195], [6.268, 4.406, 8.681], [8.918, 1.454, 7.994], [4.84, 5.424, 6.074], [8.175, 6.552, 14.57], [10.433, 8.205, 8.472], [2.242, 7.27, 12.334], [6.459, 3.643, 10.066], [7.622, 9.087, 7.751], [9.214, 7.09, 10.566], [4.16, 0.255, 6.624], [5.475, 5.844, 8.648], [9.41, 4.44, 12.738], [4.175, 7.852, 7.23], [10.364, 5.351, 6.861], [8.543, 8.26, 6.698], [1.026, 4.237, 7.004], [3.122, 5.925, 12.938], [4.698, 6.312, 12.807], [4.233, 2.712, 5.48], [7.201, 1.442, 11.42], [5.255, 3.833, 6.095], [0.742, 4.437, 19.506], [7.051, 0.91, 23.102], [7.321, 2.538, 18.974], [7.054, 4.409, 23.111], [1.8, 0.908, 23.102], [0.672, 0.89, 19.476], [3.096, 9.65, 22.733], [4.532, 4.558, 16.218], [9.742, 7.679, 17.462], [9.821, 2.657, 21.342], [5.954, 0.888, 19.529], [6.274, 2.6, 14.735], [8.601, 5.962, 17.884], [9.493, 7.909, 23.154], [7.099, 6.156, 21.15], [7.171, 6.445, 19.116], [4.903, 10.609, 14.908], [7.096, 9.659, 21.144], [1.964, 6.222, 18.942], [3.175, 1.051, 19.101], [8.518, 2.958, 16.93], [0.622, 7.843, 19.438], [7.1, 2.666, 21.148], [3.692, 1.823, 16.255], [9.847, 4.343, 17.914], [1.848, 6.154, 21.15], [3.098, 2.653, 22.736], [7.052, 7.91, 23.103], [1.777, 9.635, 18.99], [8.696, 3.857, 19.391], [8.347, 9.656, 22.728], [4.568, 9.652, 21.342], [0.434, 0.907, 21.628], [8.348, 2.655, 22.732], [10.761, 9.542, 17.575], [8.348, 6.156, 22.735], [3.097, 6.151, 22.737], [0.433, 7.906, 21.629], [4.241, 7.903, 23.16], [4.679, 0.795, 17.866], [4.246, 4.402, 23.162], [9.148, 7.341, 15.639], [5.682, 7.904, 21.632], [5.907, 8.071, 19.564], [4.57, 6.154, 21.349], [2.803, 10.63, 15.342], [1.8, 7.903, 23.105], [0.437, 4.407, 21.632], [5.87, 9.685, 17.675], [4.589, 8.03, 17.836], [9.492, 0.904, 23.153], [9.819, 9.658, 21.336], [8.199, 8.309, 18.68], [4.24, 0.898, 23.155], [1.85, 2.663, 21.149], [5.732, 2.616, 17.543], [0.586, 2.668, 17.542], [6.075, 4.355, 19.486], [5.438, 8.741, 14.222], [5.687, 4.406, 21.636], [3.168, 4.286, 18.828], [1.887, 2.641, 19.082], [3.078, 8.775, 14.572], [4.573, 2.656, 21.348], [1.846, 9.654, 21.146], [9.496, 4.404, 23.156], [5.682, 0.904, 21.63], [0.546, 6.052, 17.504], [9.87, 0.909, 17.225], [1.803, 4.406, 23.11], [3.203, 9.787, 17.246], [9.82, 6.156, 21.346], [4.825, 4.573, 18.115], [0.908, 0.698, 15.502], [8.837, 0.262, 15.752], [7.966, 3.498, 15.188], [5.628, 6.253, 17.916], [4.896, 7.525, 15.774], [1.79, 8.886, 13.282], [10.004, 10.498, 14.352], [10.602, 8.905, 13.722], [3.136, 8.054, 19.26], [8.288, 0.702, 18.618], [8.981, 5.929, 13.257], [3.805, 6.111, 15.768], [5.665, 1.234, 13.734], [7.119, 9.742, 19.129], [5.012, 2.948, 15.915], [2.758, 5.693, 14.445], [7.494, 5.255, 15.299], [4.372, 1.814, 12.721], [3.098, 6.572, 17.294]]}, "run_times": ["melt and quench of 2 cells with the learned potential PET-MAD, 64 runs (164 atoms): 2,013 to 5,082 s each on 4 vCPUs (AMD EPYC, Intel Xeon).", "r²SCAN relaxation, 128 runs (164 atoms): 107 to 628 s each on 16 vCPUs (AMD EPYC, Intel Xeon).", "HSE06 single point, 4 runs (164 atoms): 346 to 918 s each on 16 vCPUs (AMD EPYC, Intel Xeon)."]}